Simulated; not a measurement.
{"formula": "C10H8F6N8O", "space_group": "Cc", "property": "band gap", "method": {"name": "HSE06, without phonons or spin–orbit coupling, but for the values that name the coupling", "program": "dft", "known_error": "In our tests on crystals of molecules or rare-gas atoms, HSE06's gap was 2 to 4.6 eV narrower than our G₀W₀'s and 3.8 narrower than one measured band gap, though 0.3 above one edge of absorption."}, "notes": ["Coordinates of k are in the reciprocal axes of the conventional cell."], "caution": "The crystal's structure or ground state is in some doubt; see the notes after the results.", "structure": {"cell": {"a": 4.948, "b": 21.439, "c": 12.326, "beta": 91.82}, "sites": [["C", "4a", 0, 0.0262, 0], ["C", "4a", 0.0885, 0.2909, 0.3117], ["C", "4a", 0.1395, 0.3959, 0.2645], ["C", "4a", 0.1086, 0.1272, 0.3396], ["C", "4a", 0.1423, 0.1947, 0.3112], ["C", "4a", 0.3484, 0.3808, 0.1988], ["C", "4a", 0.4464, 0.319, 0.1867], ["C", "4a", 0.4398, 0.4069, 0.5198], ["C", "4a", 0.4702, 0.309, 0.5208], ["C", "4a", 0.5358, 0.0394, 0.7742], ["H", "4a", 0.1604, 0.4934, 0.231], ["H", "4a", 0.1929, 0.2598, 0.9534], ["H", "4a", 0.1378, 0.3013, 0.6278], ["H", "4a", 0.3303, 0.0369, 0.7399], ["H", "4a", 0.3593, 0.1396, 0.8769], ["H", "4a", 0.4441, 0.4168, 0.1526], ["H", "4a", 0.4227, 0.2156, 0.5338], ["H", "4a", 0.5267, 0.0253, 0.8589], ["O", "4a", 0.135, 0.1998, 0.6333], ["N", "4a", 0.0865, 0.1405, 0.9776], ["N", "4a", 0.2966, 0.276, 0.2471], ["N", "4a", 0.2657, 0.3277, 0.5837], ["N", "4a", 0.2447, 0.3909, 0.5835], ["N", "4a", 0.3324, 0.2133, 0.2461], ["N", "4a", 0.4863, 0.2603, 0.8543], ["N", "4a", 0.5139, 0.1491, 0.8232], ["N", "4a", 0.5428, 0.2496, 0.5056], ["F", "4a", 0.207, 0.0902, 0.2633], ["F", "4a", 0.2414, 0.1138, 0.4341], ["F", "4a", 0.2191, 0.0064, 0.0579], ["F", "4a", 0.3476, 0.3866, 0.8522], ["F", "4a", 0.2924, 0.4896, 0.0261], ["F", "4a", 0.5509, 0.4844, 0.3949]], "relaxed_in": "r²SCAN+rVV10", "starting_structure": "a measured one from the Crystallography Open Database"}, "values": {"band_gap_eV": 4.05, "gap_type": "direct", "valence_top_at": "zone-boundary point k = (0.5, 0.5, −0.5)", "conduction_bottom_at": "zone-boundary point k = (0.5, 0.5, −0.5)", "least_direct_gap_eV": 4.05, "band_gap_with_spin_orbit_eV": 4.05}, "ground_state": {"method": "r²SCAN+rVV10", "program": "dft", "energy_above_hull_meV_per_atom": 219, "band_gap_eV": 3.14, "magnetic_order": "none"}, "notes_on_the_results": {"notes": ["The conduction bands are as low at the zone-boundary point k = (0.5, 0.5, 0), to within 0.01 eV.", "Spin–orbit coupling doesn't change the gap in r²SCAN on this structure, and so is taken not to change HSE06's.", "The remaining notes are on the crystal's structure and ground state.", "The crystal's relaxation moved far from the starting structure.", "Its volume ends 6% smaller than in the measured structure from which it began. The calculation leaves out thermal and zero-point expansion."]}, "run_times": {"this_property": ["HSE06 single point with band energies (66 atoms, 10 k-points, bands at 4 k-points): 43 s on 32 vCPUs (Intel Xeon).", "r²SCAN single point, 2 runs (66 atoms): 7 s (20 k-points) and 85 s (81 k-points) on 16 vCPUs.", "r²SCAN single point with band energies, 2 runs (66 atoms, 20 k-points): 34 s (bands at 15 k-points) and 42 s (bands at 35 k-points) on 16 vCPUs (Intel Xeon).", "r²SCAN+SOC single point with band energies (66 atoms, 20 k-points, with a search for the band edges over many further k-points): 4.0 min on 16 vCPUs (Intel Xeon).", "Together these used 2.2 vCPU-hours.", "Of these, the runs added for a study of the band edges with spin–orbit coupling (methods run: r²SCAN, r²SCAN+SOC) used 1.8 vCPU-hours.", "A calculation may also rest on runs that weren't added for it."]}}